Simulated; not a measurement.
{"formula": "Rb4Ge(P2Se6)2", "space_group": "Pca2_1", "property": "the gap and the moments in a hybrid functional", "method": {"name": "a hybrid functional, starting from the crystal as relaxed in r²SCAN+rVV10", "program": "dft", "settings": {"hybrid": "r2SCAN0"}, "run_in": "r²SCAN0", "as_run": ["The DFT code calculated the crystal as relaxed in r²SCAN+rVV10, with no atom moved, in r²SCAN0, which has 25% exact exchange at every range, with the rest of exchange and correlation from r²SCAN."], "in_general": "Bands and any moments are made self-consistent in the hybrid from the ground state's magnetic order, with atoms held and without spin–orbit coupling. The less a crystal screens, the more exact exchange it needs. In our tests against 125 nonmagnetic solids' measured gaps, HSE06 was mostly nearer where PBE0 gave under 5 eV, which averaged 0.5 too wide. PBE0 was nearer above. Beyond 6.5 eV both fell short. The DFT code gives the levels and the moments, and our own scripts find the band edges among them."}, "notes": ["The DFT code calculated the crystal as relaxed in r²SCAN+rVV10, with no atom moved, in r²SCAN0, which has 25% exact exchange at every range, with the rest of exchange and correlation from r²SCAN."], "structure": {"cell": {"a": 14.108, "b": 7.304, "c": 24.288}, "sites": [["Rb", "4a", 0.0272, 0.2055, 0], ["Rb", "4a", 0.1218, 0.3158, 0.4004], ["Rb", "4a", 0.1632, 0.6947, 0.1292], ["Rb", "4a", 0.1789, 0.6843, 0.7735], ["Ge", "4a", 0.0829, 0.1524, 0.6938], ["P", "4a", 0.0486, 0.7529, 0.3063], ["P", "4a", 0.0981, 0.1924, 0.8422], ["P", "4a", 0.1094, 0.3597, 0.5617], ["P", "4a", 0.2139, 0.1284, 0.5757], ["Se", "4a", 0.0153, 0.7312, 0.0193], ["Se", "4a", 0.0547, 0.9685, 0.237], ["Se", "4a", 0.0598, 0.4866, 0.2687], ["Se", "4a", 0.0701, 0.4455, 0.6505], ["Se", "4a", 0.0951, 0.9327, 0.8819], ["Se", "4a", 0.1164, 0.9285, 0.6259], ["Se", "4a", 0.1347, 0.4289, 0.8898], ["Se", "4a", 0.1489, 0.8207, 0.3684], ["Se", "4a", 0.1721, 0.2138, 0.1284], ["Se", "4a", 0.1872, 0.5803, 0.5251], ["Se", "4a", 0.1975, 0.1891, 0.7648], ["Se", "4a", 0.246, 0.0159, 0.4974]], "relaxed_in": "r²SCAN+rVV10", "starting_structure": "a measured one from the Crystallography Open Database"}, "values": {"band_gap_by_r²SCAN0_in_eV": 3.1}, "notes_on_the_results": {"notes": ["Band gap (r²SCAN0): 3.10 eV, direct, at Γ. The conduction bands are as low at a point near k = (0, 0.2, 0), to within 0.01 eV. r²SCAN+rVV10's own gap is 1.68 eV, and direct, at a point near k = (0, 0.25, 0). Here k is in the reciprocal axes of the conventional cell."]}, "run_times": {"this_calculation": ["r²SCAN0 single point with band energies (84 atoms, 4 k-points, bands at 3 k-points): 14 min on 32 vCPUs (AMD EPYC)."]}}